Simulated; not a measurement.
{"formula": "La3Hf2O4N3", "space_group": "Imm2", "property": "elastic stiffness", "method": {"name": "r²SCAN, from the stresses under small strains with the atoms relaxed, at 0 K", "program": "dft", "known_error": "In our tests of r²SCAN on semiconductors and insulators without moments, the bulk modulus was typically 6% from the measured one (167 crystals), and the shear modulus 4%, mostly too high (57)."}, "notes": ["The values leave out spin–orbit coupling.", "The remaining notes are on the crystal's structure and ground state.", "The gap in r²SCAN is typically 20 to 30% too narrow, by our tests."], "caution": "Some of these results are doubtful; see the notes after them.", "structure": {"cell": {"a": 4.254, "b": 20.898, "c": 4.086}, "sites": [["La", "2a", 0, 0, 0], ["La", "4d", 0, 0.1832, 0.1291], ["Hf", "4d", 0, 0.4004, 0.1183], ["O", "4d", 0, 0.2928, 0.1237], ["O", "4d", 0, 0.3851, 0.6286], ["N", "2b", 0, 0.5, 0.1859], ["N", "4d", 0, 0.1034, 0.6531]], "relaxed_in": "r²SCAN", "starting_structure": "a calculated one from the Alexandria database"}, "values": {"bulk_modulus_GPa": null, "shear_modulus_GPa": null, "young_modulus_GPa": null, "poisson_ratio": null, "elastically_stable": null, "elastic_constants_GPa": null, "density_g_per_cm3": 8.04}, "ground_state": {"method": "r²SCAN", "program": "dft", "energy_above_hull_meV_per_atom": 80, "magnetic_order": "none"}, "notes_on_the_results": {"notes": ["A strain of about 1% moves atoms by up to 0.20 Å, too far for the stresses to be taken as linear in it, so there are no reliable elastic constants. The crystal is very soft along that motion, or unstable. Atoms of the site O1, counting that element's sites in the structure's order, move furthest, one of them roughly along a, under the strain ε₂ = −1%, ε₅ = −1.5% (x along a and y in the plane of a and b).", "A linear fit to the stresses all the same gives, in GPa, C₁₁ = 282, C₁₂ = 113, C₁₃ = 79.0, C₂₂ = 281, C₂₃ = 113, C₃₃ = 221, C₄₄ = 63.5, C₅₅ = 66.5, C₆₆ = 64.2 (atoms relaxed under strains of about 1%, x along a and y in the plane of a and b). Hill's mean of those gives a bulk modulus of 153 GPa and a shear modulus of 70.0 GPa. These numbers may be far off, and don't count as results."]}, "run_times": {"this_property": ["r²SCAN relaxation in a fixed cell for the elastic constants, 6 runs (12 atoms, 100 k-points): from 16 s (8 steps) to 43 s (7 steps) on 16 vCPUs, summing to 2.7 min."]}}